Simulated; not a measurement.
{"series": "The ions of Rh(CO)4X, in the gas", "what_changes": "the ligand X", "about": "These values are gathered from the members' own records, and the series may have further members that aren't given here. A pair of members is compared in the methods that have both. The methods disagree on it if two put it in opposite orders, each by more than any stated margin, and it's otherwise too close to tell if one is within that margin. Signs are counted likewise. A percentage is null where the mean size is within the margin. Agreement between methods doesn't show that they're right.", "quantities": [{"quantity": "the vertical ionisation energy, in eV", "methods_and_checks": ["Single points in PySCF, in a triple-zeta basis with diffuse functions (quadruple zeta for CCSD(T)), on ωB97X-D3(BJ) structures, with a shared spin–orbit shift and, unless the value is vertical, zero-point energy. A member may never have been made. The check that follows covers only the members that are marked as within it. On 24 measured vertical ionisation energies of transition metals' compounds (d⁰ and d¹⁰ halides and oxides, metallocenes and two carbonyls), ωB97M-V is off by a mean of 0.22 eV (2.3%), which passes the limit of 5% that was set beforehand, as do its trends."], "members": [{"member": "RhH(CO)4 (X = H)", "ωB97M-V": 8.87, "PBE0-D3(BJ)": 8.99, "r²SCAN-D4": 9.09, "B2GP-PLYP-D3(BJ)": 9.23}, {"member": "RhMe(CO)4 (X = Me)", "ωB97M-V": 8.67, "PBE0-D3(BJ)": 8.77, "r²SCAN-D4": 8.85, "B2GP-PLYP-D3(BJ)": 9.01}, {"member": "Rh(SiH3)(CO)4 (X = SiH3, silyl)", "ωB97M-V": 8.87, "PBE0-D3(BJ)": 8.96, "r²SCAN-D4": 9.03, "B2GP-PLYP-D3(BJ)": 9.25}], "agreement": {"margin": 0.05, "all methods": {"on_each_member's_sign": {"agree": 3, "disagree": 0}, "on_each_pair's_order": {"agree": 2, "disagree": 0, "too_close_to_tell": 1}}, "PBE0-D3(BJ) against ωB97M-V": {"on_each_member's_sign": {"agree": 3, "disagree": 0}, "on_each_pair's_order": {"agree": 2, "disagree": 0, "too_close_to_tell": 1}, "mean_difference": 0.103, "mean_absolute_difference_as_percent_of_the_mean_size": 1.2, "mean_absolute_difference_in_changes_between_members_as_percent_of_their_mean_size": 15.0}, "r²SCAN-D4 against ωB97M-V": {"on_each_member's_sign": {"agree": 3, "disagree": 0}, "on_each_pair's_order": {"agree": 2, "disagree": 0, "too_close_to_tell": 1}, "mean_difference": 0.187, "mean_absolute_difference_as_percent_of_the_mean_size": 2.1, "mean_absolute_difference_in_changes_between_members_as_percent_of_their_mean_size": 30.0}, "B2GP-PLYP-D3(BJ) against ωB97M-V": {"on_each_member's_sign": {"agree": 3, "disagree": 0}, "on_each_pair's_order": {"agree": 2, "disagree": 0, "too_close_to_tell": 1}, "mean_difference": 0.36, "mean_absolute_difference_as_percent_of_the_mean_size": 4.1, "mean_absolute_difference_in_changes_between_members_as_percent_of_their_mean_size": 20.0}}}, {"quantity": "the adiabatic ionisation energy, in eV", "methods_and_checks": ["Single points in PySCF, in a triple-zeta basis with diffuse functions (quadruple zeta for CCSD(T)), on ωB97X-D3(BJ) structures, with a shared spin–orbit shift and, unless the value is vertical, zero-point energy. A member may never have been made. Each ion has the lowest form that any start reached. Other isomers weren't searched for, and may lie lower. The check that follows covers only the members that are marked as within it. On 23 measured adiabatic ionisation energies of transition metals' compounds (small oxides, carbonyls, Cp compounds and three monofluorides), ωB97M-V is off by a mean of 0.22 eV (2.9%), which passes the limit of 5% that was set beforehand, as do its trends."], "members": [{"member": "RhH(CO)4 (X = H)", "ωB97M-V": 7.91, "PBE0-D3(BJ)": 8.12, "r²SCAN-D4": 8.32, "B2GP-PLYP-D3(BJ)": 8.39}, {"member": "RhMe(CO)4 (X = Me)", "ωB97M-V": 7.65, "PBE0-D3(BJ)": 7.84, "r²SCAN-D4": 8.02, "B2GP-PLYP-D3(BJ)": 8.11}, {"member": "Rh(SiH3)(CO)4 (X = SiH3, silyl)", "ωB97M-V": 7.83, "PBE0-D3(BJ)": 8.01, "r²SCAN-D4": 8.17, "B2GP-PLYP-D3(BJ)": 8.31}], "agreement": {"margin": 0.05, "all methods": {"on_each_member's_sign": {"agree": 3, "disagree": 0}, "on_each_pair's_order": {"agree": 3, "disagree": 0}}, "PBE0-D3(BJ) against ωB97M-V": {"on_each_member's_sign": {"agree": 3, "disagree": 0}, "on_each_pair's_order": {"agree": 3, "disagree": 0}, "mean_difference": 0.193, "mean_absolute_difference_as_percent_of_the_mean_size": 2.5, "mean_absolute_difference_in_changes_between_members_as_percent_of_their_mean_size": 11.5}, "r²SCAN-D4 against ωB97M-V": {"on_each_member's_sign": {"agree": 3, "disagree": 0}, "on_each_pair's_order": {"agree": 3, "disagree": 0}, "mean_difference": 0.373, "mean_absolute_difference_as_percent_of_the_mean_size": 4.8, "mean_absolute_difference_in_changes_between_members_as_percent_of_their_mean_size": 26.9}, "B2GP-PLYP-D3(BJ) against ωB97M-V": {"on_each_member's_sign": {"agree": 3, "disagree": 0}, "on_each_pair's_order": {"agree": 3, "disagree": 0}, "mean_difference": 0.473, "mean_absolute_difference_as_percent_of_the_mean_size": 6.1, "mean_absolute_difference_in_changes_between_members_as_percent_of_their_mean_size": 7.7}}}, {"quantity": "the adiabatic electron affinity, in eV", "methods_and_checks": ["Single points in PySCF, in a triple-zeta basis with diffuse functions (quadruple zeta for CCSD(T)), on ωB97X-D3(BJ) structures, with a shared spin–orbit shift and, unless the value is vertical, zero-point energy. A member may never have been made. Each ion has the lowest form that any start reached. Other isomers weren't searched for, and may lie lower. The check that follows covers only the members that are marked as within it. On 36 measured adiabatic electron affinities of transition metals' compounds (mostly oxides and carbonyls, with only two halides), ωB97M-V is off by a mean of 0.20 eV (9.8%), which passes the limit of 12% that was set beforehand, as do its trends."], "members": [{"member": "RhH(CO)4 (X = H)", "ωB97M-V": 0.46, "PBE0-D3(BJ)": 0.73, "r²SCAN-D4": 0.94, "B2GP-PLYP-D3(BJ)": 0.59}, {"member": "RhMe(CO)4 (X = Me)", "note": "In ωB97M-V the form found of RhMe(CO)4⁻ lies 0.05 eV above Rh(CO)4⁻ and CH3, so it's at best metastable, and a loose complex of those would be lower.", "ωB97M-V": 0.47, "PBE0-D3(BJ)": 0.72, "r²SCAN-D4": 0.92, "B2GP-PLYP-D3(BJ)": 0.56}, {"member": "Rh(SiH3)(CO)4 (X = SiH3, silyl)", "ωB97M-V": 0.84, "PBE0-D3(BJ)": 1.08, "r²SCAN-D4": 1.27, "B2GP-PLYP-D3(BJ)": 0.9}], "agreement": {"margin": 0.05, "all methods": {"on_each_member's_sign": {"agree": 3, "disagree": 0}, "on_each_pair's_order": {"agree": 2, "disagree": 0, "too_close_to_tell": 1}}, "PBE0-D3(BJ) against ωB97M-V": {"on_each_member's_sign": {"agree": 3, "disagree": 0}, "on_each_pair's_order": {"agree": 2, "disagree": 0, "too_close_to_tell": 1}, "mean_difference": 0.253, "mean_absolute_difference_as_percent_of_the_mean_size": 42.9, "mean_absolute_difference_in_changes_between_members_as_percent_of_their_mean_size": 7.9}, "r²SCAN-D4 against ωB97M-V": {"on_each_member's_sign": {"agree": 3, "disagree": 0}, "on_each_pair's_order": {"agree": 2, "disagree": 0, "too_close_to_tell": 1}, "mean_difference": 0.453, "mean_absolute_difference_as_percent_of_the_mean_size": 76.8, "mean_absolute_difference_in_changes_between_members_as_percent_of_their_mean_size": 13.2}, "B2GP-PLYP-D3(BJ) against ωB97M-V": {"on_each_member's_sign": {"agree": 3, "disagree": 0}, "on_each_pair's_order": {"agree": 2, "disagree": 0, "too_close_to_tell": 1}, "mean_difference": 0.0933, "mean_absolute_difference_as_percent_of_the_mean_size": 15.8, "mean_absolute_difference_in_changes_between_members_as_percent_of_their_mean_size": 18.4}}}, {"quantity": "the peak of the total cross section for ionisation by electrons, in Å²", "methods_and_checks": ["The binary-encounter-Bethe (BEB) model, on PySCF's Hartree–Fock orbitals with its threshold moved to DFT's ionisation energy, or on G₀W₀'s levels from ωB97X-D3(BJ). Both have core potentials beyond Ne. On 1 measured peak cross section of a transition metal's compound, BEB on Hartree–Fock's levels is off by 0.30 Å² (2.0%), but that is too few to judge."], "members": [{"member": "RhH(CO)4 (X = H)", "BEB on Hartree–Fock's levels": 15.4, "BEB on G₀W₀'s levels": 18.0}, {"member": "RhMe(CO)4 (X = Me)", "BEB on Hartree–Fock's levels": 18.1, "BEB on G₀W₀'s levels": 21.2}, {"member": "Rh(SiH3)(CO)4 (X = SiH3, silyl)", "BEB on Hartree–Fock's levels": 18.8, "BEB on G₀W₀'s levels": 21.8}], "agreement": {"BEB on G₀W₀'s levels against BEB on Hartree–Fock's levels": {"on_each_member's_sign": {"agree": 3, "disagree": 0}, "on_each_pair's_order": {"agree": 3, "disagree": 0}, "mean_difference": 2.9, "mean_absolute_difference_as_percent_of_the_mean_size": 16.6, "mean_absolute_difference_in_changes_between_members_as_percent_of_their_mean_size": 14.7}}}, {"quantity": "the mean static electronic polarisability, in Å³", "methods_and_checks": ["ωB97M-V without its VV10 term, in PySCF, with all electrons in x2c-TZVPPall and diffuse functions. The polarisability is the electronic part alone, from the dipole in small static fields. The check that follows covers only the members that are marked as within it. On 16 measured polarisabilities (of hydrides, halides, three metallocenes and OsO4), ωB97M-V is off by a mean of 0.31 Å³ (3.6%), which passes the limit of 6% that was set beforehand, as do its trends."], "members": [{"member": "RhH(CO)4 (X = H)", "ωB97M-V": 14.2}, {"member": "RhMe(CO)4 (X = Me)", "ωB97M-V": 16.3}, {"member": "Rh(SiH3)(CO)4 (X = SiH3, silyl)", "ωB97M-V": 18.3}]}]}